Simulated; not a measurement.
{"formula": "SrWO4", "space_group": "P4/nbm", "property": "electronic permittivity and Born charges", "method": {"name": "HSE06 perturbation theory, with the ions held, on the structure from r²SCAN", "program": "dft", "known_error": "In our tests of HSE06 on 19 crystals without moments, the electronic permittivity was typically 2% from the measured one, and at worst 35% too low."}, "notes": ["The indices and the reflectance, at normal incidence, hold well below the gap and above the vibrations, and the polarisability is by Clausius and Mossotti's relation. A single permittivity is a mean over directions, and the single index and the reflectance follow from the mean electronic permittivity. The principal indices are listed lowest first, and the birefringence is their spread.", "Tensors have x along a and y in the plane of a and b, and a Born tensor is that of the atom at its site's listed position, with a row for each direction of the field.", "The structure's stability wasn't tested in HSE06.", "The values leave out spin–orbit coupling.", "The remaining notes are on the crystal's structure and ground state.", "In a wide-gap oxide of Ti, V, Nb, Ta, Mo or W, the gap in r²SCAN is typically 0 to 15% below the measured edge of absorption, by our tests."], "structure": {"origin_choice": 2, "cell": {"a": 5.864, "c": 5.079}, "sites": [["Sr", "2a", 0.25, 0.25, 0], ["W", "2d", 0.75, 0.25, 0.5], ["O", "8m", 0.0825, 0.9175, 0.2777]], "relaxed_in": "r²SCAN", "starting_structure": "a guess, made by putting other elements into another crystal's structure, and relaxing or resizing it with learned potentials"}, "values": {"electronic_permittivity": 3.31, "refractive_index": 1.82, "principal_refractive_indices": [1.818, 1.822, 1.822], "birefringence": 0.004, "reflectance_below_the_gap": 0.085, "electronic_polarisability_Å3_per_formula_unit": 9.08, "electronic_permittivity_tensor": [[3.32, 0, 0], [0, 3.32, 0], [0, 0, 3.31]], "born_charges_e": [{"site": "Sr", "mean": 2.77, "tensor": [[2.63, 0, 0], [0, 2.63, 0], [0, 0, 3.05]]}, {"site": "W", "mean": 4.63, "tensor": [[4.8, 0, 0], [0, 4.8, 0], [0, 0, 4.28]]}, {"site": "O", "mean": -1.85, "tensor": [[-1.86, 0.64, -0.76], [0.64, -1.86, 0.76], [-0.76, 0.76, -1.83]]}]}, "measured": ["Measured on SrWO4 (scheelite, I41/a): refractive index 1.8696 (at 546.1 nm, in the basal plane).", "Measured on SrWO4 (scheelite, I41/a): refractive index 1.8765 (single crystal, at 808 nm, in the basal plane, minimum deviation prism).", "Measured on SrWO4 (I41/a): refractive index 1.8719 (at 589 nm, along c)."], "ground_state": {"method": "r²SCAN", "program": "dft", "energy_above_hull_meV_per_atom": 46, "magnetic_order": "none"}, "notes_on_the_results": {"notes": ["The remaining notes are on the crystal's structure and ground state.", "The crystal's relaxation began in space group P2/c with 12 atoms in the primitive cell, and ended within 0.03 Å of the higher symmetry of space group P4/nbm.", "The crystal lies 46 meV per atom above another structure of this formula, one from the Materials Project in space group I4_1/a."]}, "run_times": {"this_property": ["HSE06 single point (12 atoms, 3×3×3 k-mesh): 11 s on 16 vCPUs (AMD EPYC).", "HSE06 DFPT permittivity and Born charges with their ground state (12 atoms, 3×3×3 k-mesh): 1.7 min on 16 vCPUs (AMD EPYC).", "Together these used 31 vCPU-minutes."]}}